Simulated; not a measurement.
{"formula": "Zn2P2Se6", "space_group": "R-3", "property": "surface energy and band edges", "of": {"face": "(1 0 -1 4)", "termination": "Se (out of ZnSe2), with ZnSe (out of ZnSe2) at 1.24 Å and P at 1.65 Å beneath it as cut"}, "method": {"name": "r²SCAN+rVV10 on a slab, with HSE06 for the band edges that are marked so", "program": "dft", "known_error": "In our tests on ten faces, ionisation energies were on average 0.4 eV off in HSE06 and 0.8 in r²SCAN, and up to 1.1 and 1.7 too low (MgO), and seven faces' affinities 0.3 and 0.4 eV off on average, and up to 0.9 and 1.2; the surface energy is untested."}, "notes": ["Layers, chains or molecules can stay where the learned potential left them, with forces under the limit, so the outer atoms' moves are unsure.", "The cut isn't flat, but goes round some atoms.", "The cut breaks 6.5 Zn–Se (2.67 Å) bonds per nm², for the two new faces together.", "The slab is bare and stoichiometric. A learned potential (PET-OMat) chose its cut and starting positions, from which r²SCAN+rVV10 relaxed it, with its middle held. A reconstruction may have been missed.", "The remaining notes are on the crystal's structure and ground state.", "The gap in r²SCAN+rVV10 is typically 20 to 30% too narrow, by our tests."], "values": {"surface_energy_J_per_m2": 0.28, "ionisation_energy_eV": 5.84, "electron_affinity_eV": 4.17, "ionisation_energy_hse06_eV": 6.17, "electron_affinity_hse06_eV": 3.94, "gap_at_face_eV": 1.67, "tensile_surface_stress_averaged_over_directions_N_per_m": 0.3, "outer_atoms_move_out_from_slab_middle_A": {"Se": -0.02}}, "structure": {"cell": {"a": 6.277, "c": 20.019}, "sites": [["Zn", "6c", 0, 0, 0.1675], ["P", "6c", 0, 0, 0.4445], ["Se", "18f", 0.0035, 0.3313, 0.917]], "relaxed_in": "r²SCAN+rVV10", "starting_structure": "a calculated one from the Open Quantum Materials Database", "slab": {"atoms": 50, "thickness_A": 18.4, "surface_cell": {"a": 6.28, "b": 9.85, "gamma": 90.0}}}, "ground_state": {"method": "r²SCAN+rVV10", "program": "dft", "energy_above_hull_meV_per_atom": 0, "magnetic_order": "none"}, "notes_on_the_results": {"notes": ["The remaining notes are on the crystal's structure and ground state.", "An estimate puts this formula's other structure higher. It rests on a stored DFT result in the DFT code's r²SCAN, shifted by a fit to the scale of the DFT code's r²SCAN+rVV10. Only the shift depends on a structure that a learned potential relaxed."]}, "run_times": {"this_property": ["The learned potential PET-OMat, first guess at the structure, which DFT may not use (10 atoms): 11 s on 4 vCPUs (AMD EPYC).", "The learned potential PET-OMat, screening and relaxations of candidate slabs, 3 runs (at most 128 atoms): from 59 s (1 face) to 8.1 min (14 faces) on 16 vCPUs, summing to 10 min.", "r²SCAN+rVV10 relaxation in a fixed cell, 6 runs (cell with vacuum): from 9 s (30 atoms, 9 k-points, 2 steps) to 32 s (50 atoms, 6 k-points, 5 steps) on 16 vCPUs (AMD EPYC), summing to 1.9 min.", "r²SCAN+rVV10 single point, 6 runs: from 8 s (20 atoms, 4 k-points, cell with vacuum) to 22 s (30 atoms, 4 k-points, cell with vacuum) on 4 vCPUs (AMD EPYC), summing to 88 s.", "r²SCAN+rVV10 single point, 6 runs (cell with vacuum): from 8 s (30 atoms, 4 k-points) to 26 s (50 atoms, 12 k-points) on 16 vCPUs (AMD EPYC), summing to 98 s.", "r²SCAN+rVV10 single point with band energies, 3 runs (cell with vacuum): from 11 s (30 atoms, 16 k-points, bands at 8 k-points) to 71 s (50 atoms, 12 k-points, bands at 17 k-points) on 16 vCPUs (AMD EPYC), summing to 1.9 min.", "r²SCAN+rVV10 single point with band energies, 2 runs (10 atoms, bands at 1 k-point): 7 s (50 k-points) and 7 s (36 k-points) on 4 vCPUs (AMD EPYC).", "HSE06 single point with band energies (10 atoms, 50 k-points, bands at 5 k-points): 24 s on 16 vCPUs (AMD EPYC).", "HSE06 single point, 3 runs (4 k-points, cell with vacuum): from 16 s (20 atoms) to 55 s (30 atoms) on 16 vCPUs, summing to 2.0 min.", "Together these used 4.9 vCPU-hours.", "These runs were for 3 cuts of its faces together."]}}